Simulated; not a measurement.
{"formula": "Ba2CaAg2", "space_group": "P4/mbm", "property": "optical response and colour of a metal", "method": {"name": "r²SCAN", "program": "dft", "known_error": "In our tests on 21 metals, its reflectance near 633 nm missed the measured one by 4 percentage points in the median, but by 19 to 28 in copper, TiN and AuAl₂, and in an earlier test by 38 in VN."}, "notes": ["The spectrum is that of independent particles, without local fields or spin–orbit coupling. The free electrons' damping isn't calculated, but taken as 0.1 eV. The transitions between bands are smeared by 0.1 eV, and their lifetimes, which would smooth peaks and dips, are left out.", "A reflectance is a flat surface's at normal incidence, and the colour is that of its mirror reflection in daylight. They and ε are means over polarisations. The film is free-standing and has that mean ε, and the sunlight is AM1.5G. The sphere is far smaller than the wavelength, and a value for a range is a mean over photon energy. The dip is the lowest clear local minimum from 390 to 750 nm, and its place is only rough.", "r²SCAN puts the filled d bands of Ag too high, so any transitions from them begin too low, in a true metal by some tenths of an eV.", "The lowest plasmon is taken as the first energy at which ε₁ rises through zero with an ε₂ under 2, or under 5 if that zero is sharp. The strongest peak of energy loss can lie far higher."], "structure": {"cell": {"a": 8.778, "c": 4.772}, "sites": [["Ba", "4g", 0.1709, 0.6709, 0], ["Ca", "2b", 0, 0, 0.5], ["Ag", "4h", 0.379, 0.879, 0.5]], "relaxed_in": "r²SCAN", "starting_structure": "a calculated one from the Alexandria database"}, "values": {"unscreened_plasma_energy_of_free_electrons_eV": 2.45, "least_unscreened_plasma_energy_over_polarisations_eV": 2.38, "polarisation_of_plasmon_and_onset": "none, as they are those of the mean ε", "lowest_plasmon_eV": 7.93, "interband_onset_eV": null, "reflectance_percent": {"450 nm": 42, "550 nm": 52, "633 nm": 65, "650 nm": 66}, "permittivity_at_633_nm": {"ε1": -7.5, "ε2": 7.6}, "dip_in_reflectance": {"wavelength_nm": 460, "reflectance_percent": 41}, "interband_ε2": {"0.5 eV": 66, "0.75 eV": 46, "1 eV": 35, "1.25 eV": 22, "1.5 eV": 15, "2 eV": 7.1, "3 eV": 5.9, "5 eV": 2.8}, "plasmonic_quality_−ε1/ε2_at_633_nm": 0.99, "colour_CIELAB": {"L*": 79, "a*": 6, "b*": 11, "C*": 13}, "sunlight_absorbed_by_an_opaque_piece_percent": 38, "daylight_through_a_10_nm_film_percent": 53, "width_of_hyperbolic_range_eV": 0.0, "absorption_of_a_small_sphere_in_water_um2_per_um3": {"400 to 700 nm": 39, "700 to 1350 nm": 6.8}, "mean_interband_ε2_from_800_to_2500_nm": 34}, "ground_state": {"method": "r²SCAN", "program": "dft", "energy_above_hull_meV_per_atom": 14, "magnetic_order": "none"}, "notes_on_the_results": {"notes": ["The free electrons' plasma energy is 2.45 eV (2.5 across c and 2.4 along c). The mean ε₁ first rises through zero at 4.58 eV, but with an ε₂ of 2.1 that is too damped to count as a plasmon. With such a loss a zero counts only if its width is under a fifth of its energy, and this one's width is 1.21 eV. The lowest zero that is sharp, or has little loss, is the plasmon at 7.93 eV. By axis, the lowest plasmons are: 7.56 eV (a zero at 4.52 eV is too damped) across c and none under 8 eV (a zero at 2.31 eV is too damped) along c.", "Up to 8 eV, the mean ε₂ of the transitions between bands has local peaks of 3.2 at 4.0 eV and 3.5 at 5.5 eV. It is already over 1 at 0.3 eV, the lowest energy that is looked at, so no onset is given. A clear window, in which it stays under 1 just above the plasmon, is looked for only where the plasmon lies under 5 eV.", "Between 0.5 and 5 eV, a small sphere of it in water absorbs with its most prominent peak at 3.40 eV, where its cross-section for each volume is 139 μm² per μm³ and ε is −3.0 + 2.0i for the polarisation that absorbs most. The sphere's plasmon needs ε₁ near −3.5 and a small ε₂.", "From 7.56 eV to 8 eV, the highest that is looked at, ε₁ is negative for one polarisation and positive for another, and that is the widest of several such stretches. But to count as hyperbolic it has to be larger in size than ε₂ in both, and no such range is 0.05 eV wide. Within that stretch it comes nearest at 7.98 eV, where ε is 0.11 + 0.87i across c and −0.09 + 0.70i along c."]}, "run_times": {"this_property": ["r²SCAN single point with independent-particle optics (10 atoms, 160 k-points, 80-point k-mesh for the optics, 196 bands, k·p interpolation between the k-points): 1.9 min on 4 vCPUs (AMD EPYC)."]}}